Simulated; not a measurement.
{"material": "amorphous Ge₃₄Se₃₀Te₂₆S₁₀", "nominal_atomic_percent": {"Ge": 34.0, "S": 10.0, "Se": 30.0, "Te": 26.0}, "how_its_cells_were_made": "A learned potential (a NEP) cooled 6 melts of about 100 atoms (starting temperature 1200 K) at 0.7 K/ps, under 0.3 GPa, and another, PET-MAD, annealed them. VASP, in r²SCAN+rVV10 without spin, then relaxed each glass's atoms and volume at 0 K. The melts were cooled under a load, which was chosen to bring six trial glasses near their measured densities. So fast a quench leaves more disorder than a real glass has, and the composition may really crystallise or unmix.", "cell": "Number 1 of 6. One cell's values scatter about the glass's.", "atoms_in_the_cell": {"Ge": 34, "S": 10, "Se": 30, "Te": 26}, "structure": {"method": "A learned potential's quench, last relaxed in r²SCAN+rVV10 by our DFT code.", "cubic_cell_side_angstrom": 14.538, "positions_angstrom": {"Ge": [[11.85, 2.32, 9.1], [7.56, 9.15, 14.14], [6.67, 2.21, 11.67], [13.75, 13.88, 1.34], [1.16, 8.39, 10.71], [4.28, 4.85, 10.86], [6.97, 5.7, 13.01], [1.73, 0.38, 6.22], [5.82, 9.01, 5.56], [6.98, 13.27, 12.87], [13.28, 3.75, 6.11], [0.55, 5.08, 3.32], [3.11, 7.29, 4.22], [9.29, 0.21, 10.46], [11.58, 5.52, 3.66], [0.22, 5.58, 9.35], [4.35, 10.22, 1.01], [1.01, 10.97, 7.74], [7.83, 2.0, 3.45], [8.98, 1.69, 7.2], [2.78, 12.12, 0.34], [12.0, 11.12, 8.15], [3.77, 7.6, 8.03], [14.07, 8.51, 14.29], [10.3, 8.25, 1.39], [0.42, 10.0, 12.49], [1.39, 7.23, 0.77], [5.04, 12.17, 7.16], [4.43, 1.34, 8.58], [10.23, 7.25, 13.61], [4.63, 0.37, 4.82], [11.12, 11.41, 14.02], [5.56, 13.91, 1.43], [8.5, 10.61, 7.57]], "S": [[14.19, 3.18, 4.07], [7.96, 0.25, 8.64], [5.28, 7.67, 3.83], [9.89, 3.22, 8.54], [2.72, 5.12, 3.96], [3.65, 14.23, 0.33], [9.04, 8.83, 12.51], [5.59, 1.29, 2.87], [14.38, 7.88, 9.01], [7.45, 14.3, 0.28]], "Se": [[10.59, 0.83, 5.62], [5.93, 6.79, 11.23], [11.62, 0.19, 10.18], [0.5, 4.97, 7.01], [4.02, 10.55, 5.8], [13.82, 12.59, 8.41], [5.44, 0.13, 11.67], [13.63, 14.49, 3.69], [11.48, 13.46, 0.79], [6.81, 7.05, 0.46], [10.06, 12.4, 7.58], [9.32, 5.16, 12.93], [5.88, 3.59, 13.51], [6.08, 7.63, 7.44], [1.81, 8.59, 2.71], [13.1, 1.62, 7.18], [13.57, 6.87, 3.69], [0.65, 4.94, 0.96], [9.88, 7.17, 3.45], [2.7, 13.84, 4.15], [3.69, 2.09, 6.2], [0.66, 11.94, 1.46], [11.16, 4.79, 5.88], [8.66, 10.01, 1.53], [3.41, 5.37, 8.54], [8.9, 12.65, 11.59], [2.12, 7.93, 6.27], [6.35, 13.77, 5.97], [8.96, 1.89, 12.1], [6.52, 11.27, 8.81]], "Te": [[3.34, 7.42, 13.7], [12.49, 12.42, 4.58], [12.47, 9.8, 1.39], [11.28, 3.5, 1.99], [2.32, 11.82, 12.31], [7.33, 3.11, 5.77], [3.45, 9.39, 9.89], [2.07, 2.46, 9.3], [13.74, 1.33, 14.18], [14.52, 10.63, 5.1], [12.85, 4.07, 10.62], [1.64, 2.28, 13.44], [13.03, 11.68, 12.04], [1.72, 0.56, 11.27], [11.31, 9.88, 10.32], [1.6, 6.03, 11.82], [2.83, 13.14, 8.18], [9.12, 14.33, 3.8], [12.66, 6.9, 12.81], [8.04, 10.2, 5.05], [9.75, 8.45, 8.29], [6.19, 3.4, 9.4], [12.22, 9.28, 6.3], [8.62, 3.57, 1.47], [5.74, 10.83, 13.11], [5.7, 11.75, 2.72]]}}, "density": {"method": "The volume that VASP's r²SCAN+rVV10 gave after the learned potential's quench.", "known_error": "It was about 4% under the measured density in 32 chalcogenide glasses and films.", "g_per_cm3": 4.58}, "thermal_conductivity": {"method": "Calculated by the harmonic theory of Allen and Feldman, in r²SCAN+rVV10 without spin, by our plane-wave PAW DFT code. That relaxed the cell's atoms again at its volume, to 0.003 eV/Å, and found its force constants by perturbation theory, at 300 eV and Γ. They were interpolated to 4×4×4 wavevectors, with the long-ranged forces of the Born charges. A mode's diffusivity sums its couplings to the others by the heat flux, and we gave that sum's delta function a Gaussian's standard deviation of 0.4 meV, which is four spacings of the lower half of the modes. The modes have Bose–Einstein statistics, and the structure is frozen at every temperature. Anharmonicity, the long free paths of sound waves, any electrons' heat and a film's interfaces are left out.", "known_error": "It usually reads low, and it failed its check on changes. For about 35 chalcogenide glasses and films at room temperature, it gave a median of about 0.75 of the measured value, and 0.6 to 1.15 for eight in ten. Most bulk selenides read about 0.7, as did Ge₂Sb₂Te₅, the best-measured film, while one laboratory's films and two Te-rich glasses mostly read high. It followed the changes among bulk Ge–Ga–Se glasses, but among like tellurides it did worse than assuming none. Other temperatures are unchecked, and many such glasses soften or crystallise below 600 K.", "at_300_k_w_per_m_k": 0.141, "along_x_y_and_z_at_300_k_w_per_m_k": [0.148, 0.121, 0.154], "by_temperature_w_per_m_k": {"100 K": 0.127, "150 K": 0.135, "200 K": 0.138, "250 K": 0.14, "300 K": 0.141, "400 K": 0.142, "500 K": 0.143, "600 K": 0.143}}, "dielectric_response": {"method": "Perturbation theory in r²SCAN+rVV10 by our DFT code, on one shifted k-point, with the ions' part from the harmonic modes at Γ. One soft mode can dominate that part in a cell.", "known_error": "These weren't checked against measurements, and defect levels in a quenched cell's gap can inflate them. In 99 chalcogenide cells the electronic constant was a median 6% above that of a method in VASP, and the static one 9%. In this cell, the program warned that the k-points may be too few for this response.", "electronic_dielectric_constant": 9.53, "static_dielectric_constant": 14.3, "mean_born_charges_e": {"Ge": 2.3, "S": -1.86, "Se": -1.45, "Te": -0.62}}, "run_times": ["r²SCAN+rVV10 relaxation, perturbation theory with a field and Allen–Feldman sums in our DFT code (100 atoms): 1,101 s on 16 vCPUs (AMD EPYC)."]}